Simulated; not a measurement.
{"formula": "CaMg3Ta2N6", "space_group": "C2/m", "property": "orbital make-up of the electronic states", "method": {"name": "r²SCAN, with Löwdin's projections of the states", "program": "our DFT code", "known_error": "In our tests on 61 crystals, our DFT code and VASP agreed within 0.05 eV on a centre and 1 point on a share nine times in ten, but another choice of orbitals often changes a share by 10 to 60% of itself, and typically moves a centre by 0.1 eV, or by 0.3 for an early metal's d and 0.7 for a metal's p."}, "notes": ["Our DFT code projects the states on free atoms' orbitals, made orthogonal by Löwdin's method, and our own script averages over energy, so counts and shares are approximate.", "A shell's centre is the mean energy of the middle 80% of its filled states, over all its element's atoms, and its marks are the means around their 10% and 90% points. Its count includes its share of the bonds, so a formally empty shell has one too.", "What a shell has below the lowest energy that is counted, as in the 2s bands of N, O and F, is left out, so its count can be short.", "Energies are from the valence-band top, and states are counted down to −12 eV. A shell may have gaps between its marks, so its centre is a mean and needn't be a level. Weight in a distant band can pull a mark far out, and the centre too.", "The shares of the highest filled and the lowest empty state are means over any states that are degenerate with them. Those within 0.3 eV can differ, since a flatter band nearby can outweigh that state.", "The rest of the states lies in shells that aren't named, such as most elements' outer s, or in no orbital, as between the atoms. Most metals' empty p shells aren't projected on, so their neighbours' counts and shares take in part of that weight.", "The empty d shell of Ca is projected on for the shares, and not for the counts.", "The d shell of Ca is wide enough to take in part of the neighbours' states, so its weight in the filled states can be too high.", "These states are calculated without spin–orbit coupling, which would split Ta 5d.", "The remaining notes are on the crystal's structure and ground state.", "The gap in r²SCAN is typically 20 to 30% too narrow, by our tests."], "values": {"filled_shells": {"Ta 5d": {"electrons_per_atom": 2.7, "centre_eV": -3.61, "lower_mark_eV": -5.2, "upper_mark_eV": -1.7}, "N 2p": {"electrons_per_atom": 4.5, "centre_eV": -2.5, "lower_mark_eV": -4.8, "upper_mark_eV": -0.7}}, "shares_within_0.3_eV_of_the_valence_band_top_percent": {"N 2p": 93, "Ta 5d": 2, "Ca 3d": 1, "the rest": 4}, "shares_within_0.3_eV_of_the_conduction_band_bottom_percent": {"Ta 5d": 67, "N 2p": 18, "Ca 3d": 3, "the rest": 12}, "shares_of_the_highest_filled_state_percent": {"N 2p": 92, "Ta 5d": 4, "the rest": 4}, "shares_of_the_lowest_empty_state_percent": {"Ta 5d": 69, "N 2p": 14, "Ca 3d": 5, "the rest": 12}}, "structure": {"cell": {"a": 14.153, "b": 3.116, "c": 6.251, "beta": 101.04}, "sites": [["Ca", "2a", 0, 0, 0], ["Mg", "2c", 0, 0, 0.5], ["Mg", "4i", 0.3265, 0, 0.1623], ["Ta", "4i", 0.342, 0, 0.663], ["N", "4i", 0.1722, 0, 0.1103], ["N", "4i", 0.1721, 0, 0.5753], ["N", "4i", 0.4805, 0, 0.7207]], "relaxed_in": "r²SCAN", "starting_structure": "a calculated one from the Alexandria database"}, "ground_state": {"method": "r²SCAN", "program": "our DFT code", "energy_above_hull_meV_per_atom": 81, "magnetic_order": "none"}, "run_times": {"this_property": ["Our DFT code, r²SCAN single point with density of states, 2 runs (12 atoms, 256 k-points, 2,916-point k-mesh for the density of states): 28 to 31 s each on 16 vCPUs (AMD EPYC).", "Of these, the runs added for the analysis of the shells (methods run: r²SCAN) used 7.5 vCPU-minutes.", "Of these, the runs added for the analysis of the band edges (methods run: r²SCAN) used 8.3 vCPU-minutes.", "A calculation may also rest on runs that weren't added for it."]}}